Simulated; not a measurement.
{"formula": "Sr2Mg2Sb3", "space_group": "C2/m", "property": "orbital make-up of the electronic states", "method": {"name": "r²SCAN+rVV10, with Löwdin's projections of the states", "program": "our DFT code", "known_error": "In our tests on 61 crystals, our DFT code and VASP agreed within 0.05 eV on a centre and 1 point on a share nine times in ten, but another choice of orbitals often changes a share by 10 to 60% of itself, and typically moves a centre by 0.1 eV, or by 0.3 for an early metal's d and 0.7 for a metal's p."}, "notes": ["Our DFT code projects the states on free atoms' orbitals, made orthogonal by Löwdin's method, and our own script averages over energy, so counts and shares are approximate.", "A shell's centre is the mean energy of the middle 80% of its filled states, over all its element's atoms, and its marks are the means around their 10% and 90% points. Its count includes its share of the bonds, so a formally empty shell has one too.", "Energies are from the valence-band top, and states are counted down to −17 eV. A shell may have gaps between its marks, so its centre is a mean and needn't be a level. Weight in a distant band can pull a mark far out, and the centre too.", "The shares of the highest filled and the lowest empty state are means over any states that are degenerate with them. Those within 0.3 eV can differ, since a flatter band nearby can outweigh that state.", "The rest of the states lies in shells that aren't named, such as most elements' outer s, or in no orbital, as between the atoms. Most metals' empty p shells aren't projected on, so their neighbours' counts and shares take in part of that weight.", "The empty d shell of Sr is projected on for the shares, and not for the counts.", "The d shell of Sr is wide enough to take in part of the neighbours' states, so its weight in the filled states can be too high.", "These states are calculated without spin–orbit coupling, which would split Sb 5p.", "The remaining notes are on the crystal's structure and ground state.", "Without spin–orbit coupling, a narrow gap in r²SCAN+rVV10 of a compound of Sb, Te, Hg or Tl can be too wide as well as too narrow."], "structure": {"cell": {"a": 17.389, "b": 4.718, "c": 13.083, "beta": 125.79}, "sites": [["Sr", "4i", 0.1091, 0, 0.4581], ["Sr", "4i", 0.233, 0, 0.832], ["Mg", "4i", 0.0859, 0, 0.1568], ["Mg", "4i", 0.4582, 0, 0.1834], ["Sb", "4i", 0.1197, 0, 0.9678], ["Sb", "4i", 0.3435, 0, 0.6894], ["Sb", "4i", 0.4179, 0, 0.3719]], "relaxed_in": "r²SCAN+rVV10", "starting_structure": "a calculated one from the Alexandria database"}, "values": {"filled_shells": {"Sb 5s": {"electrons_per_atom": 1.8, "centre_eV": -9.02, "lower_mark_eV": -10.1, "upper_mark_eV": -6.9}, "Sb 5p": {"electrons_per_atom": 4.8, "centre_eV": -2.1, "lower_mark_eV": -3.8, "upper_mark_eV": -0.9}}, "shares_within_0.3_eV_of_the_valence_band_top_percent": {"Sb 5p": 81, "Sr 4d": 16, "the rest": 3}, "shares_within_0.3_eV_of_the_conduction_band_bottom_percent": {"Sb 5p": 42, "Sr 4d": 38, "Sb 5s": 6, "the rest": 14}, "shares_of_the_highest_filled_state_percent": {"Sb 5p": 86, "Sr 4d": 12, "the rest": 3}, "shares_of_the_lowest_empty_state_percent": {"Sr 4d": 49, "Sb 5p": 34, "Sb 5s": 3, "the rest": 14}}, "ground_state": {"method": "r²SCAN+rVV10", "program": "our DFT code", "energy_above_hull_meV_per_atom": 15, "magnetic_order": "none"}, "run_times": {"this_property": ["Our DFT code, r²SCAN+rVV10 single point with density of states, 2 runs (14 atoms, 7×7×7 k-mesh, 13×13×13 k-mesh for the density of states): 2.4 to 2.9 min each on 16 vCPUs (AMD EPYC).", "Of these, the runs added for the analysis of the shells (methods run: r²SCAN+rVV10) used 39 vCPU-minutes.", "Of these, the runs added for the analysis of the band edges (methods run: r²SCAN+rVV10) used 46 vCPU-minutes.", "A calculation may also rest on runs that weren't added for it."]}}